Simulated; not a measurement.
{"formula": "KCu4AsS4", "space_group": "P2_1", "property": "point defect", "of": {"defect": "Cu on K's site"}, "method": {"name": "r²SCAN supercell at one k-point, searched from several starting structures in PBEsol, corrected for its size, and set against HSE06's band edges", "program": "VASP 6.6.1, with our DFT code for the band edges and the permittivity, and pydefect 0.10.1 for the correction"}, "notes": ["Charges from +2 to −2 were calculated, in a supercell of 80 atoms whose images lie 12.1 Å apart. There, at one mean-value k-point, away from Γ, VASP relaxed 16 defect structures with PBEsol, and then, with r²SCAN, the best at each charge that the defect held. A relaxation stops, often at its first step in the second functional, once it is predicted to gain under 4 meV more in the first or 8 meV in the second, and that gain is counted. One that runs out of steps may have up to 50 meV left. The size correction (after Kumagai and Oba) uses a static permittivity of 9.0 to 13.6 by axis.", "Where Cu has a partly filled d or f shell, its levels are less sure, since r²SCAN misplaces such a shell.", "The remaining notes are on the crystal's structure and ground state.", "r²SCAN puts Cu's and Ag's filled d levels too high, so such a compound's gap is typically 0.6 to 1.1 eV too narrow, and can close."], "structure": {"cell": {"a": 6.498, "b": 6.388, "c": 9.571, "beta": 102.97}, "sites": [["K", "2a", 0.1749, 0, 0.1363], ["Cu", "2a", 0.1347, 0.4907, 0.3889], ["Cu", "2a", 0.2065, 0.143, 0.5462], ["Cu", "2a", 0.4242, 0.1156, 0.8739], ["Cu", "2a", 0.48, 0.8543, 0.514], ["As", "2a", 0.3014, 0.6392, 0.7474], ["S", "2a", 0.0375, 0.4421, 0.6017], ["S", "2a", 0.1138, 0.9059, 0.8082], ["S", "2a", 0.3438, 0.4379, 0.9481], ["S", "2a", 0.4391, 0.622, 0.341]], "relaxed_in": "r²SCAN", "starting_structure": "a measured one from the Crystallography Open Database"}, "values": {"host_band_gap_eV": 2.25, "stable_charges": [0, -2], "further_charges_may_be_stable": true, "transition_levels": [{"charges": "0/-2", "above_valence_band_eV": 1.71, "below_conduction_band_eV": 0.54}], "formation_energy_with_fermi_level_at_valence_band_top_eV": {"0": 0.95, "-1": 2.75, "-2": 4.36}, "formation_energy_with_fermi_level_in_mid_gap_eV": 0.95, "growth_for_these_energies": {"favours_the_defect": "most", "chemical_potentials_from_elements_at_0_K_eV": {"Cu": -0.08, "K": -2.14}, "in_equilibrium_with": ["the phases into which the crystal would decompose, in its place", "solid Cu₉As₄S₁₂ (structure by analogy)", "solid CuAsS from the Materials Project", "solid KCu₂S₂ from the Materials Project", "solid KCu₃S₂ (structure by analogy)"]}, "capture_of_a_carrier": {"charge_before": -2, "captures": "hole", "zero_phonon_line_eV": 1.61, "relaxation_energy_eV": 0.32, "mean_phonon_energy_meV": 14, "huang_rhys_factor": 23.0, "classical_barrier_to_nonradiative_capture_eV": 1.32, "emission_peak_if_radiative_eV": 1.29, "emission_width_at_300_K_eV": 0.3}}, "ground_state": {"method": "r²SCAN", "program": "our DFT code", "energy_above_hull_meV_per_atom": 21, "magnetic_order": "none"}, "notes_on_the_results": {"notes": ["Aligned by the mean electrostatic potential, HSE06's valence-band top lies 0.67 eV below r²SCAN's, and its conduction-band bottom 0.13 eV above r²SCAN's, whose gap is 1.44 eV with the supercell's settings. Unless it is said below, a deep level stays put while those edges move, so its depth changes by that edge's shift.", "The level (0/−2) takes more than one electron at once, but there the charge −1 lies 0.10 eV higher, so near that a negative U isn't shown.", "At a charge of 0, it has 2 S at 2.13 Å, 1 Cu at 3.54 Å and 1 As at 3.70 Å, where K had 7 S at 3.13 to 3.63 Å, 2 Cu at 3.36 to 3.60 Å and 2 As at 3.45 to 3.63 Å (of which 1 Cu is now 4.63 Å away, 1 As is now 5.42 Å away and 5 S are now 3.86 to 4.78 Å away), and lies 2.2 Å off the site. At a charge of −2, it has 3 S at 2.37 to 2.88 Å, 1 As at 2.38 Å and 2 Cu at 2.67 Å, where K had 7 S at 3.13 to 3.63 Å, 2 Cu at 3.36 to 3.60 Å and 2 As at 3.45 to 3.63 Å (of which 1 Cu is now 4.95 Å away, 1 As is now 3.99 Å away and 5 S are now 3.77 to 4.73 Å away), and lies 2.0 Å off the site, and one Cu atom has moved 0.9 Å towards the defect's site.", "These energies put the crystal 21 meV per atom above its competing phases of other formulas, which is within the functional's error, so it is taken as level with them, which narrows the chemical potentials' range or fixes them.", "At a charge of −2 the defect can capture a hole from the valence-band top, which frees 1.61 eV. The atoms then move, by 9.8 amu^½ Å in mass-weighted distance, and give 0.32 eV to phonons, so the emission peaks at 1.29 eV. Of that relaxation, 0.03 eV is the correction for the cell's size, mostly for the ions' polarisation beyond it. The motion and its forces are only those within the cell. By the forces that set off that motion, the phonons' mean energy is 14 meV, and so the Huang–Rhys factor is 23. That makes the band 0.16 eV wide at half its height in the cold, and 0.30 eV at 300 K. The two states' parabolas cross 1.3 eV up, which is the classical barrier to capture without light. Any error in HSE06's gap passes into these energies. This capture is at the level (−1/−2), 1.61 eV above the valence-band top and 0.64 eV below the conduction-band bottom. That isn't among the levels above, since the state at a charge of −1 misses being stable by 0.10 eV where it comes nearest. In that state, with one unpaired electron and 43% of the atoms' spin on one As and one Cu, it has 3 S at 2.26 to 2.65 Å, 1 As at 2.57 Å and 2 Cu at 2.62 to 2.84 Å, where K had 7 S at 3.13 to 3.63 Å, 2 Cu at 3.36 to 3.60 Å and 2 As at 3.45 to 3.63 Å (of which 1 Cu is now 4.84 Å away, 1 As is now 4.11 Å away and 5 S are now 3.81 to 4.80 Å away), and lies 2.2 Å off the site, and one Cu atom has moved 0.9 Å towards the defect's site. Stiff modes rule the phonons' mean energy, so the Huang–Rhys factor is a lower bound. In our tests in GaN, this method's emission peaks were 0.15 to 0.9 eV too low.", "With the Fermi level less than 0.07 eV below the conduction-band bottom its energy is below zero, so it would form until it had pushed the Fermi level back.", "At a charge of 0 and −2 it has moved so far that it is really an interstitial beside a vacancy. An electron that might trap itself beside it wasn't sought. Only the nearest neighbours are listed, so longer bonds may be left out."], "on_the_method": {"known_error": "This sort of defect wasn't checked systematically, but donors' levels deeper than 0.1 eV were 0.4 eV from measured ones on average, and anion vacancies' 0.6 eV; formation energies were 0.5 eV off for Schottky and Frenkel pairs, nearly all in halides, and a like calculation of neutral oxygen vacancies was 0.8 eV off."}}, "run_times": {"this_property": ["Our DFT code, r²SCAN single point (20 atoms, 24 k-points): 24 s on 4 vCPUs (AMD EPYC).", "Our DFT code, HSE06 single point with band energies (20 atoms, 48 k-points, bands at 4 k-points): 4.7 min on 32 vCPUs (AMD EPYC).", "Our DFT code, r²SCAN single point with band energies (20 atoms, 48 k-points, bands at 4 k-points): 16 s on 4 vCPUs (AMD EPYC).", "Our DFT code, r²SCAN DFPT Γ-point phonons, permittivity and Born charges with their ground state (20 atoms, 60 k-points, further k-points of its own for the field's response): 3.3 min on 16 vCPUs (AMD EPYC).", "pydefect, finite-size charge corrections, 18 runs: 2 to 4 s each on 4 vCPUs, summing to 45 s.", "Its runs, timed or not, include those on the perfect crystal, and any on an element, but not those behind its hull of competing phases."]}}